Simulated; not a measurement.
{"formula": "Ba2RuIrGe2", "space_group": "P-4m2", "property": "relaxed structure and formation energy", "method": {"name": "r²SCAN+rVV10", "program": "dft", "known_error": "On layered crystals in our tests, it missed measured formation enthalpies by 0.08 eV per atom and volumes by 1.9% on average. Its competing phases and elements may have used one too. Put on one zero, their energies agreed within 0.13 meV per atom in nine of ten, but about one magnetic run in fifty ended in another state."}, "notes": ["A learned potential took the relaxation's first steps, and DFT finished it. No distortion of lower symmetry was looked for, except any that an order of spins or orbitals brings, so the crystal may be unstable against one.", "The values with spin–orbit coupling rest on a further run, with no atom moved. All the others leave it out.", "The hull is built from a list of measured and predicted phases of these elements, in the same method. Most of those were relaxed by a learned potential and then loosely by DFT, which in a few left the potential's cell as it was.", "In our tests the cohesive energies of 22 transition metals missed by 0.4 eV per atom on average, and a compound carries its elements' errors in proportion.", "The states at the Fermi level are averaged over about 0.1 eV.", "The formation energy is relative to bcc Ba, hcp Ru, fcc Ir and diamond Ge.", "Our list of phases has no other structure of this formula, so none was compared."], "caution": "Some of these results are doubtful; see the notes after them.", "values": {"formation_energy_eV_per_atom": -0.588, "energy_above_hull_meV_per_atom": 2, "cohesive_energy_eV_per_atom": 5.07, "band_gap_eV": 0.0, "states_at_fermi_level_per_eV_per_atom": 0.54, "unenhanced_sommerfeld_coefficient_mJ_per_K2_per_mol_of_atoms": 1.27, "density_g_per_cm3": 7.69, "volume_Å3_per_atom": 25.67, "magnetic_order": "none", "formation_energy_with_spin_orbit_eV_per_atom": -0.581, "band_gap_with_spin_orbit_eV": 0.0, "states_at_fermi_level_with_spin_orbit_per_eV_per_atom": 0.54, "dimensions_of_bonding": 2, "is_polar": false, "nearest_neighbours_Å": {"Ir–Ge": 2.48, "Ru–Ge": 2.48, "Ba–Ge": 3.33}, "neighbours": {"Ba": "4 Ge at 3.33 Å, 2 Ru at 3.35 Å, 2 Ir at 3.35 Å and 8 Ba (4 at 4.32 and 4 at 4.39 Å) [1 more Ge at 3.77 Å]", "Ru": "4 Ge at 2.48 Å, 4 Ir at 3.05 Å and 4 Ba at 3.35 Å", "Ir": "4 Ge at 2.48 Å, 4 Ru at 3.05 Å and 4 Ba at 3.35 Å", "Ge": "2 Ru at 2.48 Å, 2 Ir at 2.48 Å and 4 Ba at 3.33 Å [1 more Ba at 3.77 Å]"}, "shortest_distances_of_other_pairs_Å": {"Ge–Ge": 3.9}, "lowest_mixture_of_other_formulas": [{"formula": "BaRuIrGe2", "space_group": "I-4m2", "share_of_atoms": 0.417, "formation_energy_eV_per_atom": -0.622, "structure_is_from": "Alexandria"}, {"formula": "Ba2Ge", "space_group": "Pnma", "share_of_atoms": 0.25, "formation_energy_eV_per_atom": -0.662, "structure_is_from": "the Materials Project"}, {"formula": "BaIrGe", "space_group": "P4/nmm", "share_of_atoms": 0.25, "formation_energy_eV_per_atom": -0.663, "structure_is_from": "OQMD"}, {"formula": "Ru", "share_of_atoms": 0.083}], "energy_above_that_mixture_meV_per_atom": 2}, "structure": {"cell": {"a": 4.318, "c": 8.261}, "sites": [["Ba", "2g", 0, 0.5, 0.3093], ["Ru", "1a", 0, 0, 0], ["Ir", "1b", 0.5, 0.5, 0], ["Ge", "2g", 0, 0.5, 0.8527]], "relaxed_in": "r²SCAN+rVV10", "before_relaxation": {"source": "a calculated one from the Open Quantum Materials Database", "space_group": "P-4m2", "cell": {"a": 4.358, "c": 8.518}, "sites": [["Ba", "2g", 0, 0.5, 0.3057], ["Ru", "1a", 0, 0, 0], ["Ir", "1b", 0.5, 0.5, 0], ["Ge", "2g", 0, 0.5, 0.8548]]}}, "notes_on_the_results": {"notes": ["The strongest bonds, judged by their lengths, form layers, and the shortest contact between those is Ba–Ba at 4.39 Å.", "No lower state came from starting with parallel spins. The first, coarse run had moments, which died in the relaxation.", "The Ba–Ba contact of 4.39 Å isn't counted as a bond, but is at most 5% longer than the bonds in Ba metal, so the crystal's bonding may well be three-dimensional after all."]}, "run_times": {"relaxation_and_ground_state": ["The learned potential PET-MAD, first guess at the structure, which DFT may not use (6 atoms): 11 s on 4 vCPUs (Intel Xeon).", "r²SCAN+rVV10 single point, 5 runs (6 atoms): from 9 s (192 k-points, spin-polarised, light settings) to 20 s (576 k-points) on 4 vCPUs (AMD EPYC), summing to 70 s.", "r²SCAN+rVV10 relaxation (6 atoms, 216 k-points, spin-polarised, 7 steps): 18 s on 16 vCPUs (AMD EPYC).", "r²SCAN+rVV10 single point with band energies (6 atoms, 294 k-points, bands at 152 k-points): 12 s on 16 vCPUs (AMD EPYC).", "r²SCAN+rVV10 single point with density of states (6 atoms, 128 k-points, 1,024-point k-mesh for the density of states): 14 s on 4 vCPUs (AMD EPYC).", "r²SCAN+rVV10+SOC single point with density of states (6 atoms, 128 k-points, 1,024-point k-mesh for the density of states): 24 s on 16 vCPUs (AMD EPYC).", "Together these used 21 vCPU-minutes."]}}